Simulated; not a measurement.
{"formula": "Th4Sb3N4", "space_group": "Amm2", "property": "Bader charges", "method": {"name": "r²SCAN, with Bader's analysis of the density", "program": "our DFT code", "known_error": "In our tests on over 100 crystals, our DFT code's and VASP's mean charges of an element differed by 0.01 e in the median, and by about 0.3 e at most, in perchlorates, where our DFT code's match a calculation with all the electrons."}, "notes": ["Sites are numbered by element in the order of the structure's list, and are given only where an element's atoms differ by 0.05 e or more.", "A Bader charge is not an oxidation state: in a salt it's usually smaller, and in an alloy it also counts how the atoms share the space.", "Our own script averages the atoms' charges, and gives any maximum of the density on a bond between two like atoms of a non-metal or metalloid to those atoms.", "Electrons between the atoms, as in an electride, count as an atom's unless the density has a maximum there.", "The values leave out spin–orbit coupling."], "structure": {"cell": {"a": 8.456, "b": 4.126, "c": 14.606}, "sites": [["Th", "2a", 0, 0, 0], ["Th", "2b", 0.5, 0, 0.013], ["Th", "4c", 0.2414, 0, 0.6574], ["Sb", "2a", 0, 0, 0.2942], ["Sb", "4c", 0.3173, 0, 0.3524], ["N", "2a", 0, 0, 0.5741], ["N", "2b", 0.5, 0, 0.5956], ["N", "4c", 0.2457, 0, 0.0798]], "relaxed_in": "r²SCAN", "starting_structure": "a calculated one from the Alexandria database"}, "values": {"mean_charges_e": {"Th": 2.33, "Sb": -0.78, "N": -1.74}, "charges_of_unlike_sites_e": {"Th1": 2.35, "Th2": 2.3, "Th3": 2.33}, "mean_basin_volumes_Å3": {"Th": 21.1, "Sb": 36.7, "N": 15.0}}, "ground_state": {"method": "r²SCAN", "program": "our DFT code", "energy_above_hull_meV_per_atom": 0, "magnetic_order": "none"}, "run_times": {"this_property": ["Our DFT code, r²SCAN single point with Bader charges (11 atoms, 400 k-points): 2.1 min on 16 vCPUs (Intel Xeon)."]}}